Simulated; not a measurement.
{"formula": "Zr3TlS", "space_group": "Cmcm", "property": "relaxed structure and formation energy", "method": {"name": "r²SCAN", "program": "our DFT code", "known_error": "On compounds other than oxides and halides in our tests, it missed measured formation enthalpies by 0.06 eV per atom and volumes by 1.6% on average. Its competing phases and elements may have used any of our builds. Put on one zero, their energies agreed within 0.13 meV per atom in nine of ten, but about one magnetic run in fifty ended in another state."}, "notes": ["A learned potential took the relaxation's first steps, and DFT finished it. No distortion of lower symmetry was looked for, except any that an order of spins or orbitals brings, so the crystal may be unstable against one.", "The values with spin–orbit coupling rest on a further run, with no atom moved. All the others leave it out. In our tests on six compounds, our DFT code and VASP differed by 0.01 eV per atom on average in the coupling's effect on the formation energy.", "The hull is built from a list of measured and predicted phases of these elements, in the same method. Most of those were relaxed by a learned potential and then loosely by DFT, which in a few left the potential's cell as it was.", "In our tests the cohesive energies of 22 transition metals missed by 0.4 eV per atom on average, and a compound carries its elements' errors in proportion.", "Without spin–orbit coupling, which lowers free atoms of Tl, Pb, Bi and Po, the cohesive energy is too high.", "The states at the Fermi level are averaged over about 0.1 eV.", "A label such as Zr1 counts that element's sites, in the structure's order.", "Our list of phases has no other structure of this formula, so none was compared."], "values": {"formation_energy_eV_per_atom": -0.864, "energy_above_hull_meV_per_atom": 9, "cohesive_energy_eV_per_atom": 5.29, "band_gap_eV": 0.0, "states_at_fermi_level_per_eV_per_atom": 0.65, "unenhanced_sommerfeld_coefficient_mJ_per_K2_per_mol_of_atoms": 1.53, "density_g_per_cm3": 7.98, "volume_Å3_per_atom": 21.24, "magnetic_order": "none", "formation_energy_with_spin_orbit_eV_per_atom": -0.89, "band_gap_with_spin_orbit_eV": 0.0, "states_at_fermi_level_with_spin_orbit_per_eV_per_atom": 0.67, "dimensions_of_bonding": 3, "is_polar": false, "nearest_neighbours_Å": {"Zr–S": 2.47, "Zr–Tl": 2.99}, "neighbours": {"Zr1": "2 S at 2.47 Å (155° apart), 3 Tl (2 at 2.99 and 1 at 3.66 Å) and 10 Zr (4 at 3.46, 4 at 3.62 and 2 at 3.64 Å)", "Zr2": "2 S at 2.53 Å (92° apart), 3 Tl (2 at 3.02 and 1 at 3.15 Å) and 9 Zr at 3.36 to 3.64 Å", "Tl": "9 Zr (8 at 2.99 to 3.15 and 1 at 3.66 Å) and 2 Tl at 3.64 Å", "S": "6 Zr (2 at 2.47 and 4 at 2.53 Å) [SZr₆ octahedron]"}, "lowest_mixture_of_other_formulas": [{"formula": "Zr5Tl3S", "space_group": "P6_3/mcm", "share_of_atoms": 0.36, "formation_energy_eV_per_atom": -0.619, "structure_is_by_analogy": true}, {"formula": "ZrS", "space_group": "P-6m2", "share_of_atoms": 0.32, "formation_energy_eV_per_atom": -1.859, "structure_is_by_analogy": true}, {"formula": "Zr3Tl", "space_group": "Pm-3n", "share_of_atoms": 0.32, "formation_energy_eV_per_atom": -0.17, "structure_is_from": "Alexandria"}], "energy_above_that_mixture_meV_per_atom": 9}, "structure": {"cell": {"a": 3.637, "b": 12.075, "c": 9.672}, "sites": [["Zr", "4c", 0, 0.0438, 0.25], ["Zr", "8f", 0, 0.36, 0.0502], ["Tl", "4c", 0, 0.7407, 0.25], ["S", "4a", 0, 0, 0]], "relaxed_in": "r²SCAN", "before_relaxation": {"source": "a calculated one from the Alexandria database", "space_group": "Cmcm", "cell": {"a": 3.646, "b": 12.108, "c": 9.74}, "sites": [["Zr", "4c", 0, 0.0419, 0.25], ["Zr", "8f", 0, 0.3601, 0.0474], ["Tl", "4c", 0, 0.7416, 0.25], ["S", "4a", 0, 0, 0]]}}, "notes_on_the_results": {"notes": ["The formation energy is relative to ω-Zr (lower in r²SCAN than its usual form), hcp Tl and orthorhombic S₈.", "The relaxed crystal is itself among the listed phases, one from Alexandria.", "No lower state came from starting with parallel or opposed spins. The first, coarse run had moments, which died in the relaxation."]}, "run_times": {"relaxation_and_ground_state": ["The learned potential PET-MAD, first guess at the structure, which DFT may not use (10 atoms): 12 s on 4 vCPUs (AMD EPYC).", "Our DFT code, r²SCAN single point, 10 runs: from 7 s (10 atoms, 180 k-points, light settings) to 39 s (10 atoms, 180 k-points, spin-polarised, light settings) on 4 vCPUs, summing to 2.9 min.", "Our DFT code, r²SCAN single point, 2 runs (spin-polarised, light settings): 6 s (20 atoms, 90 k-points) and 13 s (10 atoms, 180 k-points) on 16 vCPUs (AMD EPYC).", "Our DFT code, r²SCAN relaxation, 2 runs (10 atoms, 192 k-points, spin-polarised, 7 steps): 61 s to 1.8 min each on 4 vCPUs (Intel Xeon).", "Our DFT code, r²SCAN relaxation (10 atoms, 432 k-points, 7 steps): 4 s on one H100 GPU.", "Our DFT code, r²SCAN single point with band energies (10 atoms, 216 k-points, bands at 187 k-points): 24 s on 4 vCPUs (Intel Xeon 6975P-C).", "Our DFT code, r²SCAN single point with density of states (10 atoms, 96 k-points, 768-point k-mesh for the density of states): 56 s on 4 vCPUs (AMD EPYC 7R43).", "Our DFT code, r²SCAN+SOC single point with density of states (10 atoms, 96 k-points, 768-point k-mesh for the density of states): 2.4 min on 4 vCPUs (Intel Xeon Platinum 8175M).", "Together these used 44 vCPU-minutes and 4 s of an H100."]}}